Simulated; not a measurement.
{"formula": "RhPd5", "space_group": "P4/mmm", "property": "magnetic ground state among collinear orders", "method": {"name": "r²SCAN", "program": "dft", "known_error": "On metals with no moment on V to Ni or in an f shell in our tests, it told rightly whether a magnet has a net moment or is an antiferromagnet in 4 of 7, gave moments to 7 of 18 that have no magnetic order, and made weak magnets' moments several times too large. Its competing phases and elements may have used any of our builds. Put on one zero, their energies agreed within 0.13 meV per atom in nine of ten, but about one magnetic run in fifty ended in another state."}, "notes": ["The moments are spins alone, and a site's is that within a sphere whose radius is about 0.4 of its atom's shortest bond.", "A label such as Pd1 counts that element's sites, in the structure's order.", "r²SCAN can give a metal moments that are too large, or that the real one lacks, and can choose the wrong order."], "caution": "Some of these results are doubtful; see the notes after them.", "values": {"magnetic_order": "ferromagnetic", "kind_of_order_is_decided_in_this_method": true, "net_moment_μB_per_formula_unit": 3.41, "magnetisation_T": 0.45, "site_moments_μB": {"Rh": 1.32, "Pd1": 0.4, "Pd2": 0.41, "Pd3": 0.51}, "spin_polarisation_at_fermi_level_percent": -60, "list_of_orders": [{"order": "parallel spins", "energy_meV_per_magnetic_atom": 0}, {"order": "spins opposed in none of the Rh–Rh pairs at 2.74 Å and all of the Pd3–Pd3 pairs at 7.97 Å", "energy_meV_per_magnetic_atom": 38}, {"order": "spins opposed in half of the Rh–Rh pairs at 2.74 Å (0.5 μB on Rh and no moment on Pd)", "energy_meV_per_magnetic_atom": 141}]}, "structure": {"cell": {"a": 2.745, "c": 11.82}, "sites": [["Rh", "1a", 0, 0, 0], ["Pd", "1d", 0.5, 0.5, 0.5], ["Pd", "2g", 0, 0, 0.3323], ["Pd", "2h", 0.5, 0.5, 0.1628]], "relaxed_in": "r²SCAN", "starting_structure": "a calculated one from the Alexandria database"}, "ground_state": {"method": "r²SCAN", "program": "dft", "energy_above_hull_meV_per_atom": 23}, "notes_on_the_results": {"notes": ["By their coarse meshes of k-points, the list's energies can be several meV off.", "The polarisation is averaged over about 0.1 eV, and is negative since it favours the minority spin.", "This is the lowest state found from 15 collinear starts. The list's distances and energies, per Rh, are from rougher runs with fewer k-points, on the structure relaxed from parallel spins. With the two compared states relaxed and with the full k-points, the best other state lies 39 meV per Rh higher. The list leaves out the state without moments, which lies at +149.", "The ground state leaves out spin–orbit coupling, which is strong on Rh, and can change or remove the moments, and with them the order and any gap."]}}